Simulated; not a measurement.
{"formula": "KNaNb2O6", "space_group": "Pm", "property": "orbital make-up of the electronic states", "method": {"name": "r²SCAN, with Löwdin's projections of the states", "program": "our DFT code", "known_error": "In our tests on 61 crystals, our DFT code and VASP agreed within 0.05 eV on a centre and 1 point on a share nine times in ten, but another choice of orbitals often changes a share by 10 to 60% of itself, and typically moves a centre by 0.1 eV, or by 0.3 for an early metal's d and 0.7 for a metal's p."}, "notes": ["Our DFT code projects the states on free atoms' orbitals, made orthogonal by Löwdin's method, and our own script averages over energy, so counts and shares are approximate.", "A shell's centre is the mean energy of the middle 80% of its filled states, over all its element's atoms, and its marks are the means around their 10% and 90% points. Its count includes its share of the bonds, so a formally empty shell has one too.", "What a shell has below the lowest energy that is counted, as in the 2s bands of N, O and F, is left out, so its count can be short.", "Energies are from the valence-band top, and states are counted down to −12 eV, or −17 for K 3p. A shell may have gaps between its marks, so its centre is a mean and needn't be a level. Weight in a distant band can pull a mark far out, and the centre too.", "The shares of the highest filled and the lowest empty state are means over any states that are degenerate with them. Those within 0.3 eV can differ, since a flatter band nearby can outweigh that state.", "The rest of the states lies in shells that aren't named, such as most elements' outer s, or in no orbital, as between the atoms. Most metals' empty p shells aren't projected on, so their neighbours' counts and shares take in part of that weight.", "The remaining notes are on the crystal's structure and ground state.", "The gap in r²SCAN is typically 20 to 30% too narrow, by our tests."], "structure": {"cell": {"a": 4.053, "b": 3.94, "c": 7.973, "beta": 90.42}, "sites": [["K", "1a", 0, 0, 0], ["Na", "1a", 0.0538, 0, 0.492], ["Nb", "1b", 0.5148, 0.5, 0.7421], ["Nb", "1b", 0.5183, 0.5, 0.248], ["O", "1a", 0.4718, 0, 0.2652], ["O", "1a", 0.4679, 0, 0.7565], ["O", "1b", 0.4635, 0.5, 0.5073], ["O", "1b", 0.481, 0.5, 0.0099], ["O", "1b", 0.9719, 0.5, 0.751], ["O", "1b", 0.9753, 0.5, 0.2636]], "relaxed_in": "r²SCAN", "starting_structure": "a calculated one from the Materials Project"}, "values": {"filled_shells": {"K 3p": {"electrons_per_atom": 6.0, "centre_eV": -11.26, "lower_mark_eV": -11.3, "upper_mark_eV": -11.2}, "Nb 4d": {"electrons_per_atom": 2.6, "centre_eV": -3.7, "lower_mark_eV": -5.1, "upper_mark_eV": -2.1}, "O 2p": {"electrons_per_atom": 4.9, "centre_eV": -2.31, "lower_mark_eV": -4.5, "upper_mark_eV": -0.7}}, "shares_within_0.3_eV_of_the_valence_band_top_percent": {"O 2p": 99, "the rest": 1}, "shares_within_0.3_eV_of_the_conduction_band_bottom_percent": {"Nb 4d": 89, "O 2p": 10, "the rest": 1}, "shares_of_the_highest_filled_state_percent": {"O 2p": 99, "the rest": 1}, "shares_of_the_lowest_empty_state_percent": {"Nb 4d": 92, "O 2p": 7, "the rest": 1}}, "ground_state": {"method": "r²SCAN", "program": "our DFT code", "energy_above_hull_meV_per_atom": 12, "magnetic_order": "none"}, "notes_on_the_results": {"notes": ["The highest energy at which K 3p holds most of the states is −11.16 eV, and the next band begins 5.75 eV above that."]}, "run_times": {"this_property": ["Our DFT code, r²SCAN single point with density of states (10 atoms, 168 k-points, 1,372-point k-mesh for the density of states): 34 s on 16 vCPUs (Intel Xeon)."]}}